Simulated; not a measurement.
{"formula": "LiTiF5", "space_group": "Immm", "property": "band gap", "method": {"name": "HSE06, without phonons or spin–orbit coupling, but for the values that name the coupling", "program": "dft", "known_error": "We have no test on such crystals, and in our tests on other compounds of early transition metals HSE06 was usually wider than the measured gap, mostly an edge of absorption, by 0.4 to 1.0 eV."}, "notes": ["Coordinates of k are in the reciprocal axes of the conventional cell."], "caution": "The crystal's structure or ground state is in some doubt; see the notes after the results.", "values": {"band_gap_eV": 6.11, "gap_type": "indirect", "valence_top_at": "Γ", "conduction_bottom_at": "zone-boundary point k = (0, 0.5, 0.5)", "least_direct_gap_eV": 6.22, "least_direct_gap_at": "Γ", "band_gap_with_spin_orbit_eV": 6.11}, "structure": {"cell": {"a": 3.847, "b": 6.366, "c": 7.385}, "sites": [["Li", "2a", 0, 0, 0], ["Ti", "2c", 0.5, 0.5, 0], ["F", "2d", 0.5, 0, 0.5], ["F", "4h", 0, 0.289, 0.5], ["F", "4i", 0, 0, 0.2508]], "relaxed_in": "r²SCAN", "starting_structure": "a calculated one from the Alexandria database"}, "ground_state": {"method": "r²SCAN", "program": "dft", "energy_above_hull_meV_per_atom": 34, "band_gap_eV": 4.49, "magnetic_order": "none"}, "notes_on_the_results": {"notes": ["Spin–orbit coupling doesn't change the gap in r²SCAN on this structure, and so is taken not to change HSE06's.", "The remaining notes are on the crystal's structure and ground state.", "Another structure of this formula, one from Alexandria in space group C2/c, lies 22 meV per atom below the crystal."]}, "run_times": {"this_property": ["HSE06 single point with band energies (7 atoms, 75 k-points, bands at 6 k-points): 10 s on 16 vCPUs (Intel Xeon).", "r²SCAN+SOC single point with band energies (7 atoms, 96 k-points, with a search for the band edges over many further k-points): 6 s on 16 vCPUs (Intel Xeon).", "Together these used 4.3 vCPU-minutes.", "Of these, the runs added for a study of the band edges with spin–orbit coupling (methods run: r²SCAN+SOC) used 96 vCPU-seconds.", "A calculation may also rest on runs that weren't added for it."]}}